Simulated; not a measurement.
{"step": "Hf(CpH)(NH2)Cl2* → Hf(CpH)Cl2* + NH2*", "abbreviations": {"CpH": "cyclopentadiene, C5H6"}, "face": "HfN(100)", "about": "Part of a network of reactions for the thermal atomic layer deposition of HfN on itself. The slab was cut from the crystal at rev-vdW-DF2's lattice (a = 4.529 Å), and is 6.9 Å thick, with its lowest 50% of atoms held and Hf and N outermost. In rev-vdW-DF2 it had the lowest surface energy of 6 endings with the film's own formula, of 6 low-index faces that aren't polar, each in its smallest cell. In rev-vdW-DF2's tests of this slab with Cl, CO and an adatom, a finer k-mesh than the energies' moved an energy of adsorption by up to 0.02 eV (1.1%), a wider cell (where the site was the same) by 0.01 eV (0.6%), and more held layers by 0.07 eV (3.0%), where the percentages are of those energies' mean size. Its low work function can bring the program's warning of density in the vacuum, but 7.5 Å more vacuum moved the energies of NH₃, NH₂ and Br by at most 0.001 eV (0.1% of their binding). Vibrations are taken on a rigid slab, so by the reduced mass the stretch of a bond to one of its N, other than H's, can be a quarter or more too low.", "method": "Plane-wave PAW DFT in our DFT code. rev-vdW-DF2 made the structures and vibrations, from starts that learned potentials proposed, and r²SCAN+rVV10, optB88-vdW and RPBE are single points on those structures. optB88-vdW is close kin to rev-vdW-DF2, so their agreement shows little, and RPBE has no dispersion, so it binds large fragments too weakly. A star marks what is adsorbed. Each fragment is alone in its cell on a clean face, where a film that grows is crowded and rough. Energies are electronic, with no zero-point energy unless they say so. The slab is Hf40N40, with its lowest 40 atoms held, in a cell of 1.03 nm² by 25 Å, with a dipole correction. Its k-mesh is 2×2 shifted for structures and 3×3 for energies, which are extrapolated from a Gaussian smearing of 0.2 eV. Each energy had a search for lower electronic states. rev-vdW-DF2's also tested for a magnet, and the other methods have spin only where it found one. Wavenumbers are with the slab held still, so by the reduced mass the stretch of a bond to one of its atoms is too low, by up to about half where that atom is much the lighter. Reactants and products are each at their lowest found, and apart, from runs that aren't among those timed here. Atoms count as bonded within 1.22 times the sum of their covalent radii plus 0.1 Å, and hollows of different stacking aren't told apart.", "search": "The learned potential PET-MAD began 18 scans and 40 guesses with the bonds half made, and refined the lowest, which it also tried at 24 other places. Another learned potential climbed from 32 copies of the lowest tops. DFT tried 3 of the lowest paths, and a lower one may exist. Moves between sites and conformers are taken to be faster than the step. One calculator jumped between all these structures, which is the likely cause of any warning on its trajectory's energy.", "known_errors": ["Against 15 barriers of small molecules on Ru, Rh, Ir and NiAl, derived from measurements (three are those of functionals that match molecular beams, one of them RPBE), the mean absolute error was 0.41 eV (46% of the mean size) in rev-vdW-DF2, 0.50 (55%) in r²SCAN+rVV10, 0.35 (39%) in optB88-vdW and 0.16 (18%) in RPBE. On average rev-vdW-DF2 put the 7 from the gas 0.56 eV (77%) too low, the 5 splittings on the surface 0.29 eV (31%) too low and the 3 recombinations 0.28 eV (22%) too high. In rev-vdW-DF2, 29 differences between them of over 0.2 eV (0.87 on average) were 58% off, and 86% had the right sign. So rev-vdW-DF2 missed our pass mark (0.2 eV and 25%, with differences under 50% off and 85% right in sign). RPBE met it. Trends between faces are barely tested. No measured case had a halogen, a precursor or a large ligand, or was on Mo or a silicide.", "In all 26 whole reactions that were checked against tabulated enthalpies (of metal halides, carbonyls and RuO₄), all four methods put the way from the gaseous precursor to the film too far uphill, by a mean 1.6 to 1.9 eV a molecule (47% to 57% of the mean size). Their spread doesn't show this error, and how it's shared among the steps is unknown.", "A random 162 steps were searched again on PET-MAD alone, about three times as hard and from another seed. In rev-vdW-DF2 its top was over 0.1 eV lower (about 14% of a typical barrier) in 24, and that much higher in 11. Only 10 of the lower ones were converged saddles that lead to the products, and those were at most 0.5 eV lower.", "As a test of the program alone, VASP made r²SCAN+rVV10 single points on the same structures for 1099 steps of smaller fragments without spin. Its barriers differed from our DFT code's by a mean 0.004 eV (0.6% of their mean size), and by at most 0.03."], "outcome": "The top is a saddle that was converged on DFT's forces, with a negative curvature along its mode. DFT relaxations from its two sides gave the structures before and after it. Those could stop at 0.05 eV/Å, so either may be a shelf and no true minimum.", "top_above_the_reactants_eV": {"rev-vdW-DF2": 0.79, "r²SCAN+rVV10": 0.81, "optB88-vdW": 0.77, "RPBE": 0.79, "range": "0.04 eV, 5% of their mean size (0.04 eV without RPBE)"}, "reaction_energy_eV": {"rev-vdW-DF2": 0.52, "r²SCAN+rVV10": 0.49, "optB88-vdW": 0.53, "RPBE": 0.47, "range": "0.06 eV, 12% of their mean size (0.04 eV without RPBE)", "signs": "agree"}, "rates": {"about": "By transition-state theory, at kT/h over the highest in free energy of the top and the two sides, with no tunnelling, diffusion or count of equivalent paths. Where two fragments meet, a constant is per site, and is to be multiplied by both coverages. The adsorbate's atoms vibrate harmonically on a rigid slab, with imaginary modes and those under 50 cm⁻¹ raised to that, which understates the entropy of what is loosely bound.", "°C": [200, 300, 400], "forward": {"rev-vdW-DF2_zero_point_change_to_the_top_eV": -0.04, "rev-vdW-DF2_prefactor_over_the_top_at_300_°C_per_s": "7.3e+12", "log10_rate_constant_per_s": {"rev-vdW-DF2": [4.9, 6.3, 7.3], "r²SCAN+rVV10": [4.6, 6.1, 7.2], "optB88-vdW": [5.0, 6.4, 7.4], "RPBE": [4.9, 6.3, 7.3], "range": [0.4, 0.3, 0.2], "range_without_RPBE": [0.4, 0.3, 0.2]}}, "backward": {"rev-vdW-DF2_zero_point_change_to_the_top_eV": 0.01, "rev-vdW-DF2_prefactor_over_the_top_at_300_°C_per_s": "2.8e+12", "log10_rate_constant_per_s": {"rev-vdW-DF2": [9.5, 10.0, 10.4], "r²SCAN+rVV10": [9.0, 9.6, 10.0], "optB88-vdW": [9.7, 10.2, 10.5], "RPBE": [8.9, 9.6, 10.0], "range": [0.8, 0.6, 0.5], "range_without_RPBE": [0.7, 0.6, 0.5]}}}, "in_rev-vdW-DF2": {"apart": {"Hf(CpH)(NH2)Cl2*": "Hf to 4 Hf and 1 N; C to 1 Hf; Cl to 1 Hf (×2); N to 1 Hf", "Hf(CpH)Cl2*": "Hf to 4 Hf and 1 N; C to 1 Hf (×2); Cl to 1 Hf (×2)", "NH2*": "N to 2 Hf"}, "along_the_path": {"before": {"eV_against_the_top_on_the_structures_mesh": -0.79, "parting_Hf1–N15_Å": 2.21, "bonded": "Hf to 4 Hf and 1 N; C to 1 Hf; Cl to 1 Hf (×2); N to 1 Hf"}, "top": {"eV_against_the_top_on_the_structures_mesh": 0.0, "parting_Hf1–N15_Å": 2.99, "bonded": "Hf to 4 Hf and 1 N; C to 1 Hf; Cl to 1 Hf (×2); N to 2 Hf"}, "after": {"eV_against_the_top_on_the_structures_mesh": -0.3, "parting_Hf1–N15_Å": 3.86, "bonded": "Hf to 4 Hf and 1 N; C to 1 Hf; Cl to 1 Hf (×2); N to 2 Hf"}}, "at_the_top": {"bonds_to_the_slab_Å": {"Hf1–N(s)": [2.22], "Hf1–Hf(s)": [3.05, 3.15, 3.29, 3.38], "C11–Hf(s)": [2.51], "Cl13–Hf(s)": [2.54], "Cl14–Hf(s)": [2.63], "N15–Hf(s)": [2.26, 2.73]}, "own_bonds_Å": {"Hf1–C2": 2.3, "Hf1–C4": 2.45, "C2–C4": 1.42, "Hf1–C6": 2.52, "C4–C6": 1.4, "C6–C8": 1.53, "Hf1–C11": 2.36, "C2–C11": 1.51, "C8–C11": 1.54, "Hf1–Cl13": 2.58, "Hf1–Cl14": 2.57}, "bader_charge_e": -1.3, "bader_charges_e": {"Hf1": 1.79, "C2": -0.27, "C4": -0.15, "C6": -0.21, "C8": 0.06, "C11": -0.48, "Cl13": -0.7, "Cl14": -0.73, "N15": -1.28}, "work_function_eV": {"clean": 2.87, "with_it": 3.45}, "d_band_centre_of_the_bonded_atoms_when_clean_eV": 1.44, "largest_move_of_a_slab_atom_Å": 0.19, "wavenumbers_cm-1": "184i 50 66 80 110 127 133 141 151 177 193 223 237 249 259 293 346 401 429 538 549 617 645 671 714 726 785 850 871 888 942 960 1019 1034 1058 1113 1130 1230 1260 1353 1414 1447 1493 2786 2897 2981 3075 3106 3114 3343 3435", "structure_Å": "Hf1 0.00 0.00 2.24; C2 -1.97 -0.91 3.00; H3 -2.96 -0.67 2.61; C4 -1.40 -0.42 4.21; H5 -1.73 0.46 4.75; C6 -0.22 -1.13 4.48; H7 0.43 -0.94 5.34; C8 -0.30 -2.48 3.77; H9 0.68 -2.91 3.52; H10 -0.84 -3.23 4.40; C11 -1.12 -2.06 2.53; H12 -1.70 -2.89 2.08; Cl13 2.34 -1.06 2.52; Cl14 1.27 2.21 2.58; N15 -2.03 2.17 1.94; H16 -1.27 2.68 2.40; H17 -2.73 1.94 2.65; Hf(s) 1.26 2.00 -0.04; Hf(s) 2.27 -1.10 -0.01; Hf(s) -1.84 0.99 0.02; Hf(s) -0.80 -2.11 0.04; N(s) 0.23 -0.05 0.04; Hf(s) -2.78 3.91 -0.02"}}, "run_times": ["a search for a fragment's poses with the learned potential PET-MAD (97 atoms): 912 s on 16 vCPUs (Intel Xeon).", "a search for a step's saddles with the learned potential PET-MAD (97 atoms): 663 s on 16 vCPUs (AMD EPYC).", "rev-vdW-DF2 search for a saddle and its ends in our DFT code, with the learned potential PET-MAD choosing the steps, 2 runs (97 atoms): 1,418 to 1,598 s each on 16 vCPUs (Intel Xeon).", "rev-vdW-DF2 relaxation of a slab in our DFT code (80 atoms): 41 s on 16 vCPUs (AMD EPYC).", "rev-vdW-DF2 single point on a slab in our DFT code, with a search for lower electronic states, 3 runs (80 to 97 atoms): 50 to 641 s each on 16 vCPUs (AMD EPYC, Intel Xeon).", "r²SCAN+rVV10 single point on a slab in our DFT code, with a search for lower electronic states, 2 runs (80 to 97 atoms): 185 to 276 s each on 16 vCPUs (AMD EPYC).", "optB88-vdW single point on a slab in our DFT code, with a search for lower electronic states, 2 runs (80 to 97 atoms): 68 to 88 s each on 16 vCPUs (AMD EPYC).", "RPBE single point on a slab in our DFT code, with a search for lower electronic states, 2 runs (80 to 97 atoms): 60 to 76 s each on 16 vCPUs (AMD EPYC, Intel Xeon).", "searches for saddles and their ends with a learned potential, and not DFT (97 atoms): 27 s on one shared H100.", "rev-vdW-DF2 force constants of an adsorbate by finite differences in our DFT code, 3 runs (97 atoms): 459 to 2,939 s each on 16 vCPUs (AMD EPYC, Intel Xeon)."]}